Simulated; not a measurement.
{"pair": "Tc–Ag", "atomic_numbers": [43, 47], "series": ["Short-range repulsion between Tc and another atom", "Short-range repulsion between Ag and another atom"], "about": "The energy of two neutral atoms as they're pushed together, over that of the separate atoms in the same method. It sets how an ion scatters and slows in plasma etching, sputtering and implantation. Each value is that of the lowest electronic state found with the nuclei at rest. A real collision can be too fast to stay in that state, and can eject electrons, and in a solid the neighbours change the last few eV.", "method": "All-electron calculations in PySCF, spin-unrestricted, with scalar relativity (spin-free X2C), Gaussian nuclei, density fitting and no spin–orbit coupling. The basis is Dyall's uncontracted all-electron triple-zeta one, to which we added even-tempered diffuse functions, and d and f functions in its gaps. It has no counterpoise correction. Of the functionals, r²SCAN is the main one, and only ωB97M-V has a term for dispersion.", "search": "At each distance r²SCAN searched the spins and the numbers of filled σ, π, δ and φ orbitals, in the like double-zeta basis, with real orbitals and the symmetry C2v. It moved one electron at a time, tried the neighbouring distances' configurations and orbitals, and tried opposite spins on the two atoms. The other methods ranked up to twelve of its configurations within 2 eV of its lowest, in that basis. Its own lowest few and each of theirs were then run in the triple-zeta basis, where each method gives its lowest. They all start from r²SCAN's orbitals, so they can miss a state that it puts higher or lacks, as where Hartree–Fock would part the two spins further, or slide into another of the same symmetry. No solution's stability was tested, so one may be a saddle point, and too high. For each free atom, up to eight within 2 eV were run in every method. A d-block atom was also run from every high-spin filling of its s and d orbitals, and of their hybrids. Under about 100 eV, Hartree–Fock then made a like search of its own for the pair, and gives the lower of its two results. MP2 and CCSD(T) weren't run on that search's states. Since r²SCAN doesn't keep Tc's d⁵s², every method, with MP2 and CCSD(T), was also run under about 15 eV from the free atoms' Hartree–Fock orbitals, with Tc in that state and any spins opposed, and gives its lowest result.", "correlated_methods": "CCSD(T) is unrestricted MP2 in the triple-zeta basis, plus the difference between CCSD(T) and MP2 in the double-zeta one, without its highest empty orbitals. For the pair it's the lowest over the configurations that are lowest in r²SCAN, ωB97M-V or MP2. A run with an amplitude over 0.6 has broken down, and isn't counted, for the pair or for an atom. CCSD(T) also needs the same Hartree–Fock determinant in both bases. So under 100 eV it isn't given where a jump in the difference between their MP2 correlation energies suggests otherwise, as at about 0.2% of points. MP2 and CCSD(T) correlate the outer 34 of the 90 electrons, and are given only at distances where a gap still lies between those and the rest. In MP2 tests of four heavy pairs that freeze shallow shells, that raised the repulsion by up to 4% at 20 to 110 eV, and by up to 16% at a few eV.", "formulas": "ZBL, Kr–C and Molière aren't calculations of this pair. They're the general screened Coulomb formulas that simulators of sputtering and implantation use, with the last two on Firsov's screening length, as in SDTrimSP's manual (Mutzke et al., report IPP 2019-02).", "numerical_checks": "A sample of 89 pairs was searched again, about twice as widely. Atoms with open d shells are the hardest to search, and there is one such atom in 39 of those pairs, and two in 14. Of the sample's 1845 distances, the second search was over 0.05 eV lower at 5 (at worst by 0.08 eV, for Mg–La at 2.2 Å, or 4% of its energy of 2.11 eV), and the first at 4 (at worst by 0.12 eV, for Br–Zr at 2 Å, or 7.1% of its energy of -1.67 eV). At 24 test geometries of 12 pairs, a much finer grid, exact integrals on the same density, and dropping fewer nearly dependent functions each moved r²SCAN's repulsion by at most 0.004 eV, and at most 0.7%.", "lab_check": "This sort of pair hasn't been checked against measurements, which we have only for pairs of noble gases. Pairs of noble gases missed our check against 26 curves of 14 pairs, which were fitted to the scattering of fast beams between 1954 and 1974, and mostly come from one review (Leonas, Sov. Phys. Usp. 15, 266 (1973)). At the middles of those curves, from 0.4 to 78 eV, r²SCAN's closest approach is off by a mean 5.4% (the mark was 5%, the signed mean is +3.7% and the worst 13%), CCSD(T)'s by 5.4% and the ZBL formula's by 9.7%. In its changes between pairs, of a mean 0.61 Å, r²SCAN is off by 21% (the mark was a third), with the right sign in 219 of the 222 over 0.1 Å.", "doubts": ["Some of these results are doubtful; see the notes after them."], "free_atoms_in_r²SCAN": {"Tc": {"spin": 5, "highest_filled_level_eV": -3.62}, "Ag": {"spin": 1, "highest_filled_level_eV": -4.94}}, "energies_eV": [{"distance_Å": 0.35, "r²SCAN": 8095.2, "LDA": 8071.3, "PBE0": 8091.0, "ωB97M-V": 8096.0, "Hartree–Fock": 8115.7, "ZBL": 8077.4, "Kr–C": 7610.3, "Molière": 8501.8}, {"distance_Å": 0.4, "r²SCAN": 5554.5, "LDA": 5535.1, "PBE0": 5550.1, "ωB97M-V": 5553.8, "Hartree–Fock": 5566.8, "MP2": 5561.1, "CCSD(T)": 5561.9, "ZBL": 5589.2, "Kr–C": 5241.7, "Molière": 6120.4}, {"distance_Å": 0.45, "r²SCAN": 3948.1, "LDA": 3932.5, "PBE0": 3945.2, "ωB97M-V": 3948.1, "Hartree–Fock": 3959.0, "MP2": 3953.4, "CCSD(T)": 3954.3, "ZBL": 3976.0, "Kr–C": 3705.6, "Molière": 4502.6}, {"distance_Å": 0.5, "r²SCAN": 2905.5, "LDA": 2893.2, "PBE0": 2903.6, "ωB97M-V": 2906.1, "Hartree–Fock": 2914.0, "MP2": 2909.9, "CCSD(T)": 2910.5, "ZBL": 2892.6, "Kr–C": 2676.9, "Molière": 3365.6}, {"distance_Å": 0.6, "r²SCAN": 1663.2, "LDA": 1653.5, "PBE0": 1661.8, "ωB97M-V": 1663.8, "Hartree–Fock": 1672.2, "MP2": 1666.2, "CCSD(T)": 1667.3, "ZBL": 1613.4, "Kr–C": 1471.3, "Molière": 1944.9}, {"distance_Å": 0.7, "r²SCAN": 971.2, "LDA": 963.5, "PBE0": 970.0, "ωB97M-V": 971.7, "Hartree–Fock": 978.1, "MP2": 973.1, "CCSD(T)": 974.2, "ZBL": 948.5, "Kr–C": 852.6, "Molière": 1159.5}, {"distance_Å": 0.8, "r²SCAN": 563.0, "LDA": 557.4, "PBE0": 562.1, "ωB97M-V": 563.4, "Hartree–Fock": 568.0, "MP2": 563.9, "CCSD(T)": 564.9, "ZBL": 579.8, "Kr–C": 513.6, "Molière": 706.4}, {"distance_Å": 0.9, "r²SCAN": 334.6, "LDA": 330.4, "PBE0": 334.0, "ωB97M-V": 335.0, "Hartree–Fock": 338.9, "MP2": 335.0, "CCSD(T)": 335.8, "ZBL": 365.5, "Kr–C": 318.3, "Molière": 437.4}, {"distance_Å": 1.0, "r²SCAN": 205.5, "LDA": 202.0, "PBE0": 205.1, "ωB97M-V": 205.7, "Hartree–Fock": 209.4, "MP2": 205.4, "CCSD(T)": 206.3, "ZBL": 236.4, "Kr–C": 201.5, "Molière": 274.2}, {"distance_Å": 1.1, "r²SCAN": 129.6, "LDA": 126.5, "PBE0": 129.3, "ωB97M-V": 129.8, "Hartree–Fock": 133.7, "MP2": 129.3, "CCSD(T)": 130.3, "ZBL": 156.3, "Kr–C": 129.5, "Molière": 173.7}, {"distance_Å": 1.2, "r²SCAN": 83.37, "LDA": 80.35, "PBE0": 83.18, "ωB97M-V": 83.55, "Hartree–Fock": 87.77, "MP2": 82.72, "CCSD(T)": 83.92, "ZBL": 105.4, "Kr–C": 84.33, "Molière": 110.9}, {"distance_Å": 1.3, "r²SCAN": 54.27, "LDA": 51.28, "PBE0": 54.2, "ωB97M-V": 54.49, "Hartree–Fock": 59.17, "MP2": 53.47, "CCSD(T)": 54.84, "ZBL": 72.38, "Kr–C": 55.42, "Molière": 71.31}, {"distance_Å": 1.4, "r²SCAN": 35.52, "LDA": 32.62, "PBE0": 35.56, "ωB97M-V": 35.81, "Hartree–Fock": 41.06, "MP2": 34.83, "CCSD(T)": 36.16, "ZBL": 50.53, "Kr–C": 36.7, "Molière": 46.13}, {"distance_Å": 1.5, "r²SCAN": 23.22, "LDA": 20.63, "PBE0": 23.47, "ωB97M-V": 23.71, "Hartree–Fock": 28.35, "MP2": 22.55, "CCSD(T)": 23.81, "ZBL": 35.8, "Kr–C": 24.45, "Molière": 29.99}, {"distance_Å": 1.6, "r²SCAN": 14.9, "LDA": 12.94, "PBE0": 15.37, "ωB97M-V": 15.85, "Hartree–Fock": 19.98, "MP2": 14.99, "CCSD(T)": 15.79, "ZBL": 25.72, "Kr–C": 16.38, "Molière": 19.59}, {"distance_Å": 1.8, "r²SCAN": 5.672, "LDA": 4.042, "PBE0": 6.024, "ωB97M-V": 6.4, "Hartree–Fock": 9.102, "MP2": 5.973, "CCSD(T)": 6.38, "ZBL": 13.75, "Kr–C": 7.439, "Molière": 8.45}, {"distance_Å": 2.0, "r²SCAN": 1.336, "LDA": 0.088, "PBE0": 1.645, "ωB97M-V": 1.977, "Hartree–Fock": 4.021, "MP2": 1.578, "CCSD(T)": 1.977, "ZBL": 7.647, "Kr–C": 3.424, "Molière": 3.691}, {"distance_Å": 2.2, "r²SCAN": -0.555, "LDA": -1.565, "PBE0": -0.346, "ωB97M-V": -0.118, "Hartree–Fock": 1.56, "MP2": -0.333, "CCSD(T)": -0.004, "ZBL": 4.384, "Kr–C": 1.592, "Molière": 1.628}, {"distance_Å": 2.4, "r²SCAN": -1.252, "LDA": -2.083, "PBE0": -1.128, "ωB97M-V": -1.021, "Hartree–Fock": 0.357, "MP2": -1.073, "CCSD(T)": -0.834, "ZBL": 2.572, "Kr–C": 0.747, "Molière": 0.724}], "closest_approach": {"about": "The turning point of a head-on collision with that energy in the centre-of-mass frame, by interpolating each method's energies.", "values": [{"energy_eV": 1, "distance_Å": {"r²SCAN": 2.025, "LDA": 1.936, "PBE0": 2.049, "ωB97M-V": 2.074, "Hartree–Fock": 2.27, "MP2": 2.045, "CCSD(T)": 2.078, "ZBL": 2.771, "Kr–C": 2.323, "Molière": 2.32}, "formulas'_errors_in_%_of_r²SCAN's_distance": {"ZBL": 36.8, "Kr–C": 14.7, "Molière": 14.6}, "of_the_methods_but_Hartree–Fock": {"spread_in_%_of_r²SCAN's_distance": 7.0, "against_ZBL": "all stop the atoms closer together"}}, {"energy_eV": 3, "distance_Å": {"r²SCAN": 1.903, "LDA": 1.839, "PBE0": 1.92, "ωB97M-V": 1.939, "Hartree–Fock": 2.067, "MP2": 1.916, "CCSD(T)": 1.937, "ZBL": 2.341, "Kr–C": 2.034, "Molière": 2.05}, "formulas'_errors_in_%_of_r²SCAN's_distance": {"ZBL": 23.0, "Kr–C": 6.9, "Molière": 7.7}, "of_the_methods_but_Hartree–Fock": {"spread_in_%_of_r²SCAN's_distance": 5.2, "against_ZBL": "all stop the atoms closer together"}}, {"energy_eV": 10, "distance_Å": {"r²SCAN": 1.687, "LDA": 1.65, "PBE0": 1.696, "ωB97M-V": 1.705, "Hartree–Fock": 1.776, "MP2": 1.693, "CCSD(T)": 1.704, "ZBL": 1.907, "Kr–C": 1.725, "Molière": 1.76}, "formulas'_errors_in_%_of_r²SCAN's_distance": {"ZBL": 13.1, "Kr–C": 2.2, "Molière": 4.3}, "of_the_methods_but_Hartree–Fock": {"spread_in_%_of_r²SCAN's_distance": 3.3, "against_ZBL": "all stop the atoms closer together"}}, {"energy_eV": 30, "distance_Å": {"r²SCAN": 1.44, "LDA": 1.418, "PBE0": 1.441, "ωB97M-V": 1.443, "Hartree–Fock": 1.484, "MP2": 1.434, "CCSD(T)": 1.445, "ZBL": 1.553, "Kr–C": 1.449, "Molière": 1.5}, "formulas'_errors_in_%_of_r²SCAN's_distance": {"ZBL": 7.8, "Kr–C": 0.7, "Molière": 4.2}, "of_the_methods_but_Hartree–Fock": {"spread_in_%_of_r²SCAN's_distance": 1.8, "against_ZBL": "all stop the atoms closer together"}}, {"energy_eV": 100, "distance_Å": {"r²SCAN": 1.158, "LDA": 1.152, "PBE0": 1.158, "ωB97M-V": 1.159, "Hartree–Fock": 1.168, "MP2": 1.157, "CCSD(T)": 1.16, "ZBL": 1.214, "Kr–C": 1.16, "Molière": 1.223}, "formulas'_errors_in_%_of_r²SCAN's_distance": {"ZBL": 4.8, "Kr–C": 0.1, "Molière": 5.6}, "of_the_methods_but_Hartree–Fock": {"spread_in_%_of_r²SCAN's_distance": 0.7, "against_ZBL": "all stop the atoms closer together"}}, {"energy_eV": 300, "distance_Å": {"r²SCAN": 0.922, "LDA": 0.919, "PBE0": 0.922, "ωB97M-V": 0.922, "Hartree–Fock": 0.925, "MP2": 0.922, "CCSD(T)": 0.923, "ZBL": 0.945, "Kr–C": 0.913, "Molière": 0.981}, "formulas'_errors_in_%_of_r²SCAN's_distance": {"ZBL": 2.5, "Kr–C": -1.0, "Molière": 6.4}, "of_the_methods_but_Hartree–Fock": {"spread_in_%_of_r²SCAN's_distance": 0.4, "against_ZBL": "all stop the atoms closer together"}}, {"energy_eV": 1000, "distance_Å": {"r²SCAN": 0.695, "LDA": 0.693, "PBE0": 0.694, "ωB97M-V": 0.695, "Hartree–Fock": 0.696, "MP2": 0.695, "CCSD(T)": 0.695, "ZBL": 0.69, "Kr–C": 0.67, "Molière": 0.729}, "formulas'_errors_in_%_of_r²SCAN's_distance": {"ZBL": -0.7, "Kr–C": -3.5, "Molière": 5.0}, "of_the_methods_but_Hartree–Fock": {"spread_in_%_of_r²SCAN's_distance": 0.3, "against_ZBL": "all stop the atoms farther apart"}}, {"energy_eV": 3000, "distance_Å": {"r²SCAN": 0.4946, "LDA": 0.4939, "PBE0": 0.4945, "ωB97M-V": 0.4947, "Hartree–Fock": 0.4951, "MP2": 0.4949, "CCSD(T)": 0.4949, "ZBL": 0.4941, "Kr–C": 0.4821, "Molière": 0.52}, "formulas'_errors_in_%_of_r²SCAN's_distance": {"ZBL": -0.1, "Kr–C": -2.5, "Molière": 5.2}, "of_the_methods_but_Hartree–Fock": {"spread_in_%_of_r²SCAN's_distance": 0.2, "against_ZBL": "they disagree on the sign"}}]}, "momentum_transfer_cross_section": {"about": "The classical scattering integral of 1 − cos θ over the impact area, at that energy in the centre-of-mass frame, by our own quadrature. A calculated curve counts only where it's positive, so the pair's attraction is left out. The nuclear stopping is the energy that the moving atom loses to one at rest, integrated over the impact area, and so is that area times half its loss in a head-on collision. It's for the elements' mean masses, and leaves out electronic stopping.", "values": [{"energy_eV": 100, "area_Å²": {"r²SCAN": 4.85, "LDA": 4.77, "PBE0": 4.84, "ωB97M-V": 4.85, "Hartree–Fock": 4.98, "MP2": 4.82, "CCSD(T)": 4.86, "ZBL": 5.36, "Kr–C": 4.84, "Molière": 5.31}, "formulas'_errors_in_%_of_r²SCAN's_area": {"ZBL": 10.5, "Kr–C": -0.1, "Molière": 9.5}, "nuclear_stopping": {"Tc on Ag": {"energy_in_the_laboratory_eV": 191, "eV_Å²": {"r²SCAN": 461.0, "ZBL": 510.0}}, "Ag on Tc": {"energy_in_the_laboratory_eV": 210, "eV_Å²": {"r²SCAN": 508.0, "ZBL": 562.0}}}}, {"energy_eV": 300, "area_Å²": {"r²SCAN": 3.12, "LDA": 3.1, "PBE0": 3.11, "ωB97M-V": 3.12, "Hartree–Fock": 3.13, "MP2": 3.11, "CCSD(T)": 3.12, "ZBL": 3.32, "Kr–C": 3.08, "Molière": 3.51}, "formulas'_errors_in_%_of_r²SCAN's_area": {"ZBL": 6.4, "Kr–C": -1.1, "Molière": 12.6}, "nuclear_stopping": {"Tc on Ag": {"energy_in_the_laboratory_eV": 572, "eV_Å²": {"r²SCAN": 890.0, "ZBL": 947.0}}, "Ag on Tc": {"energy_in_the_laboratory_eV": 631, "eV_Å²": {"r²SCAN": 980.0, "ZBL": 1040.0}}}}, {"energy_eV": 1000, "area_Å²": {"r²SCAN": 1.82, "LDA": 1.81, "PBE0": 1.81, "ωB97M-V": 1.82, "Hartree–Fock": 1.82, "MP2": 1.82, "CCSD(T)": 1.82, "ZBL": 1.83, "Kr–C": 1.72, "Molière": 2.03}, "formulas'_errors_in_%_of_r²SCAN's_area": {"ZBL": 0.7, "Kr–C": -5.1, "Molière": 11.9}, "nuclear_stopping": {"Tc on Ag": {"energy_in_the_laboratory_eV": 1908, "eV_Å²": {"r²SCAN": 1730.0, "ZBL": 1740.0}}, "Ag on Tc": {"energy_in_the_laboratory_eV": 2102, "eV_Å²": {"r²SCAN": 1900.0, "ZBL": 1920.0}}}}, {"energy_eV": 3000, "area_Å²": {"r²SCAN": 0.994, "LDA": 0.991, "PBE0": 0.993, "ωB97M-V": 0.994, "Hartree–Fock": 0.996, "MP2": 0.995, "CCSD(T)": 0.995, "ZBL": 0.978, "Kr–C": 0.928, "Molière": 1.1}, "formulas'_errors_in_%_of_r²SCAN's_area": {"ZBL": -1.6, "Kr–C": -6.6, "Molière": 10.4}, "nuclear_stopping": {"Tc on Ag": {"energy_in_the_laboratory_eV": 5723, "eV_Å²": {"r²SCAN": 2840.0, "ZBL": 2790.0}}, "Ag on Tc": {"energy_in_the_laboratory_eV": 6305, "eV_Å²": {"r²SCAN": 3130.0, "ZBL": 3070.0}}}}]}, "electronic_states": {"about": "In r²SCAN. The screening is the energy as a share of the bare nuclei's repulsion. The spin is the excess of electrons with one spin over those with the other, or 2S. Where S² is well over S(S + 1), the determinant mixes several spin states, and its spin needn't be the true ground state's. Other methods' spins are given where their lowest configuration's differs. A dipole is positive if the second atom's end is. The next configuration's energy is over the lowest's, and is given only where one that was run lies within 1 eV. It has to differ in its numbers of σ, π, δ or φ electrons, or of doubly filled orbitals.", "values": [{"distance_Å": 0.35, "screening": 0.0974, "electrons": "34 σ, 38 π, 14 δ, 4 φ", "spin": 4, "S²": 6.08, "highest_filled_level_eV": -4.14, "dipole_D": -4.6, "next_configuration_eV": 0.07, "starts_tried": 24}, {"distance_Å": 0.4, "screening": 0.0763, "electrons": "36 σ, 38 π, 12 δ, 4 φ", "spin": 2, "S²": 2.02, "highest_filled_level_eV": -4.82, "dipole_D": -1.89, "next_configuration_eV": 0.3, "starts_tried": 25}, {"distance_Å": 0.45, "screening": 0.061, "electrons": "36 σ, 37 π, 14 δ, 3 φ", "spin": 4, "S²": 6.06, "highest_filled_level_eV": -4.22, "dipole_D": -1.6, "next_configuration_eV": 0.21, "starts_tried": 34}, {"distance_Å": 0.5, "screening": 0.0499, "electrons": "36 σ, 38 π, 15 δ, 1 φ", "spin": 6, "S²": 12.04, "highest_filled_level_eV": -4.35, "dipole_D": -2.53, "next_configuration_eV": 0.22, "starts_tried": 33}, {"distance_Å": 0.6, "screening": 0.0343, "electrons": "36 σ, 38 π, 16 δ", "spin": 2, "S²": 2.16, "highest_filled_level_eV": -4.61, "dipole_D": -3.35, "spin_in_other_methods": {"Hartree–Fock": 4}, "next_configuration_eV": 0.59, "starts_tried": 19}, {"distance_Å": 0.7, "screening": 0.0234, "electrons": "36 σ, 38 π, 16 δ", "spin": 2, "S²": 2.04, "highest_filled_level_eV": -3.72, "dipole_D": -3.33, "spin_in_other_methods": {"Hartree–Fock": 4}, "next_configuration_eV": 0.61, "starts_tried": 20}, {"distance_Å": 0.8, "screening": 0.0155, "electrons": "36 σ, 38 π, 16 δ", "spin": 2, "S²": 2.04, "highest_filled_level_eV": -3.68, "dipole_D": -3.23, "spin_in_other_methods": {"Hartree–Fock": 4}, "next_configuration_eV": 0.56, "starts_tried": 18}, {"distance_Å": 0.9, "screening": 0.0103, "electrons": "36 σ, 38 π, 16 δ", "spin": 2, "S²": 2.03, "highest_filled_level_eV": -4.3, "dipole_D": -3.59, "next_configuration_eV": 0.78, "starts_tried": 17}, {"distance_Å": 1.0, "screening": 0.00706, "electrons": "36 σ, 38 π, 16 δ", "spin": 2, "S²": 2.02, "highest_filled_level_eV": -4.25, "dipole_D": -3.93, "next_configuration_eV": 0.55, "starts_tried": 17}, {"distance_Å": 1.1, "screening": 0.0049, "electrons": "36 σ, 38 π, 16 δ", "spin": 2, "S²": 2.02, "highest_filled_level_eV": -4.15, "dipole_D": -4.17, "next_configuration_eV": 0.28, "starts_tried": 17}, {"distance_Å": 1.2, "screening": 0.00344, "electrons": "36 σ, 38 π, 16 δ", "spin": 2, "S²": 2.05, "highest_filled_level_eV": -4.01, "dipole_D": -4.14, "next_configuration_eV": 0.11, "starts_tried": 17}, {"distance_Å": 1.3, "screening": 0.00242, "electrons": "36 σ, 38 π, 16 δ", "spin": 2, "S²": 2.08, "highest_filled_level_eV": -3.85, "dipole_D": -3.85, "next_configuration_eV": 0.14, "starts_tried": 17}, {"distance_Å": 1.4, "screening": 0.00171, "electrons": "36 σ, 38 π, 16 δ", "spin": 2, "S²": 2.03, "highest_filled_level_eV": -3.75, "dipole_D": -3.33, "spin_in_other_methods": {"MP2": 0}, "next_configuration_eV": 0.32, "starts_tried": 23}, {"distance_Å": 1.5, "screening": 0.0012, "electrons": "37 σ, 38 π, 15 δ", "spin": 4, "S²": 6.01, "highest_filled_level_eV": -4.19, "dipole_D": -0.91, "spin_in_other_methods": {"LDA": 2, "PBE0": 2, "ωB97M-V": 2, "MP2": 2, "CCSD(T)": 2}, "next_configuration_eV": 0.16, "starts_tried": 22}, {"distance_Å": 1.6, "screening": 0.000819, "electrons": "37 σ, 38 π, 15 δ", "spin": 4, "S²": 6.01, "highest_filled_level_eV": -4.15, "dipole_D": -0.95, "next_configuration_eV": 0.65, "starts_tried": 19}, {"distance_Å": 1.8, "screening": 0.000351, "electrons": "37 σ, 38 π, 15 δ", "spin": 4, "S²": 6.03, "highest_filled_level_eV": -3.3, "dipole_D": -0.96, "spin_in_other_methods": {"Hartree–Fock": 6}, "next_configuration_eV": 0.11, "starts_tried": 22}, {"distance_Å": 2.0, "screening": 9.18e-05, "electrons": "37 σ, 39 π, 14 δ", "spin": 4, "S²": 6.1, "highest_filled_level_eV": -3.28, "dipole_D": -1.27, "spin_in_other_methods": {"Hartree–Fock": 6, "MP2": 6}, "next_configuration_eV": 0.11, "starts_tried": 21}, {"distance_Å": 2.2, "screening": -4.19e-05, "electrons": "37 σ, 39 π, 14 δ", "spin": 4, "S²": 6.11, "highest_filled_level_eV": -3.29, "dipole_D": -1.11, "spin_in_other_methods": {"Hartree–Fock": 6, "MP2": 6}, "next_configuration_eV": 0.09, "starts_tried": 20}, {"distance_Å": 2.4, "screening": -0.000103, "electrons": "37 σ, 39 π, 14 δ", "spin": 4, "S²": 6.12, "highest_filled_level_eV": -3.28, "dipole_D": -1.0, "spin_in_other_methods": {"Hartree–Fock": 6, "MP2": 6}, "next_configuration_eV": 0.05, "starts_tried": 20}]}, "convergence_with_the_basis": [{"distance_Å": 0.5, "r²SCAN_eV": {"double_zeta": 2925.5, "triple_zeta": 2905.5, "quadruple_zeta": 2894.2}, "triple_over_quadruple_in_%": 0.4}, {"distance_Å": 0.9, "r²SCAN_eV": {"double_zeta": 338.3, "triple_zeta": 334.6, "quadruple_zeta": 332.6}, "triple_over_quadruple_in_%": 0.6}, {"distance_Å": 1.4, "r²SCAN_eV": {"double_zeta": 36.35, "triple_zeta": 35.52, "quadruple_zeta": 35.29}, "triple_over_quadruple_in_%": 0.6}, {"distance_Å": 1.8, "r²SCAN_eV": {"double_zeta": 5.836, "triple_zeta": 5.672, "quadruple_zeta": 5.645}, "triple_over_quadruple_in_%": 0.5}], "against_VASP": {"about": "How close VASP's PAW files can come. These are other runs than those above: r²SCAN without spin and with Fermi smearing of 0.3 eV, for the pair and its atoms, so that both codes treat spin and occupations alike. The values are free energies. VASP had its PBE-made files, a cubic box of 11 Å and the stated cutoff. Its error is against PySCF with all electrons, and includes those of its frozen cores, its overlapping spheres, its cutoff and its box, and that of PySCF's basis. The box's reached 3.5% in tests with Cs, at 3 eV. VASP's error is given as a percentage only where the all-electron repulsion is over 3 eV. A null is a run that didn't converge or finish, as VASP's may not where its spheres overlap far.", "values": [{"distance_Å": 1.0, "all_electrons_eV": 202.9, "VASP_eV": {"Tc and Ag at 400 eV": 35.94, "Tc_pv and Ag_pv at 400 eV": 207.4, "Tc_sv_GW and Ag_sv_GW at 900 eV": 239.2}, "error_in_%": {"Tc and Ag at 400 eV": -82.3, "Tc_pv and Ag_pv at 400 eV": 2.2, "Tc_sv_GW and Ag_sv_GW at 900 eV": 17.9}}, {"distance_Å": 1.1, "all_electrons_eV": 126.9, "VASP_eV": {"Tc and Ag at 400 eV": 21.9, "Tc_pv and Ag_pv at 400 eV": 124.0, "Tc_sv_GW and Ag_sv_GW at 900 eV": 142.0}, "error_in_%": {"Tc and Ag at 400 eV": -82.7, "Tc_pv and Ag_pv at 400 eV": -2.3, "Tc_sv_GW and Ag_sv_GW at 900 eV": 11.8}}, {"distance_Å": 1.2, "all_electrons_eV": 80.53, "VASP_eV": {"Tc and Ag at 400 eV": 15.31, "Tc_pv and Ag_pv at 400 eV": 75.13, "Tc_sv_GW and Ag_sv_GW at 900 eV": 86.18}, "error_in_%": {"Tc and Ag at 400 eV": -81.0, "Tc_pv and Ag_pv at 400 eV": -6.7, "Tc_sv_GW and Ag_sv_GW at 900 eV": 7.0}}, {"distance_Å": 1.3, "all_electrons_eV": 51.37, "VASP_eV": {"Tc and Ag at 400 eV": 12.07, "Tc_pv and Ag_pv at 400 eV": 46.69, "Tc_sv_GW and Ag_sv_GW at 900 eV": 53.74}, "error_in_%": {"Tc and Ag at 400 eV": -76.5, "Tc_pv and Ag_pv at 400 eV": -9.1, "Tc_sv_GW and Ag_sv_GW at 900 eV": 4.6}}, {"distance_Å": 1.4, "all_electrons_eV": 32.68, "VASP_eV": {"Tc and Ag at 400 eV": 10.12, "Tc_pv and Ag_pv at 400 eV": 29.95, "Tc_sv_GW and Ag_sv_GW at 900 eV": 33.71}, "error_in_%": {"Tc and Ag at 400 eV": -69.0, "Tc_pv and Ag_pv at 400 eV": -8.4, "Tc_sv_GW and Ag_sv_GW at 900 eV": 3.2}}, {"distance_Å": 1.5, "all_electrons_eV": 20.57, "VASP_eV": {"Tc and Ag at 400 eV": 8.48, "Tc_pv and Ag_pv at 400 eV": 19.59, "Tc_sv_GW and Ag_sv_GW at 900 eV": 20.97}, "error_in_%": {"Tc and Ag at 400 eV": -58.8, "Tc_pv and Ag_pv at 400 eV": -4.8, "Tc_sv_GW and Ag_sv_GW at 900 eV": 1.9}}, {"distance_Å": 1.6, "all_electrons_eV": 12.65, "VASP_eV": {"Tc and Ag at 400 eV": 6.653, "Tc_pv and Ag_pv at 400 eV": 12.56, "Tc_sv_GW and Ag_sv_GW at 900 eV": 12.79}, "error_in_%": {"Tc and Ag at 400 eV": -47.4, "Tc_pv and Ag_pv at 400 eV": -0.7, "Tc_sv_GW and Ag_sv_GW at 900 eV": 1.1}}, {"distance_Å": 1.8, "all_electrons_eV": 3.917, "VASP_eV": {"Tc and Ag at 400 eV": 2.589, "Tc_pv and Ag_pv at 400 eV": 4.058, "Tc_sv_GW and Ag_sv_GW at 900 eV": 3.945}, "error_in_%": {"Tc and Ag at 400 eV": -33.9, "Tc_pv and Ag_pv at 400 eV": 3.6, "Tc_sv_GW and Ag_sv_GW at 900 eV": 0.7}}, {"distance_Å": 2.0, "all_electrons_eV": 0.064, "VASP_eV": {"Tc and Ag at 400 eV": -0.223, "Tc_pv and Ag_pv at 400 eV": 0.101, "Tc_sv_GW and Ag_sv_GW at 900 eV": 0.074}}, {"distance_Å": 2.2, "all_electrons_eV": -1.533, "VASP_eV": {"Tc and Ag at 400 eV": -1.59, "Tc_pv and Ag_pv at 400 eV": -1.526, "Tc_sv_GW and Ag_sv_GW at 900 eV": -1.526}}, {"distance_Å": 2.4, "all_electrons_eV": -2.062, "VASP_eV": {"Tc and Ag at 400 eV": -2.071, "Tc_pv and Ag_pv at 400 eV": -2.057, "Tc_sv_GW and Ag_sv_GW at 900 eV": -2.053}}]}, "notes_on_the_results": {"doubts": ["r²SCAN's lowest free Tc atom has a hybrid of s and dz², where Hartree–Fock's and CCSD(T)'s is d⁵s². So their curves end in unlike atoms, and r²SCAN's last few eV are less sure, as are the formulas' errors against them.", "At 0.45, 1.4, 1.6, 2.4 Å a coupled-cluster amplitude is over 0.25, so one determinant describes the pair poorly, and MP2 and CCSD(T) are less sure there."]}, "run_times": ["a free atom's levels in PySCF, in r²SCAN and then Hartree–Fock, to choose its frozen core, 2 runs (1 atoms): 4 to 6 s each on 16 vCPUs (AMD EPYC).", "all-electron runs of a free atom in PySCF: a search of its configurations in r²SCAN, and then LDA, PBE0, ωB97M-V, Hartree–Fock, MP2 and CCSD(T), 2 runs (1 atoms): 128 to 135 s each on 16 vCPUs (AMD EPYC).", "all-electron runs of the pair at each distance in PySCF: a search of its configurations in r²SCAN, and then LDA, PBE0, ωB97M-V, Hartree–Fock, MP2 and CCSD(T) (2 atoms): 10,653 s on 32 vCPUs (AMD EPYC).", "a search of the pair's configurations, in all-electron Hartree–Fock in PySCF (2 atoms): 3,940 s on 16 vCPUs (AMD EPYC).", "all-electron runs of a free atom in PySCF, from each high-spin filling of its s and d orbitals: r²SCAN, LDA, PBE0, ωB97M-V, Hartree–Fock, MP2 and CCSD(T), 2 runs (1 atoms): 34 to 650 s each on 16 vCPUs (AMD EPYC, Intel Xeon).", "all-electron runs of the pair in PySCF, in each method, from its free atoms' Hartree–Fock orbitals (2 atoms): 1,190 s on 16 vCPUs (AMD EPYC).", "all-electron r²SCAN single points without spin in PySCF, of the pair and its atoms (2 atoms): 194 s on 16 vCPUs (AMD EPYC)."]}